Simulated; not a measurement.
{"title": "On fluorinated monoclinic ZrO₂(-111), with 18.0 F per nm², one Zr atom takes 1 DME", "sort": "ligand addition", "process": "A model of a step in thermal atomic layer etching. Materials and reagents are varied systematically, so this pair needn't be a known or workable etch.", "surface": "fluorinated monoclinic ZrO₂(-111), with 18.0 F per nm². The reacting atom is one of the top Zr atoms, chosen for its bonds to F. As prepared it has 5 F and 3 O as neighbours, of which 1 F is terminal. But the starting surface here is a rebuilt form that a search found, 0.85 eV below the prepared one in r²SCAN+rVV10, in which the Zr atom has already come out onto the surface, 6.4 Å from its site, and has 6 F as neighbours. An O and an F have also traded sites 8 Å from that atom, which gives 0.2 eV of that gain.", "notation": "Each energy is that of its equation's right side less the left, so it's negative where energy is released. What isn't in square brackets is a gas. DME is 1,2-dimethoxyethane.", "series": [{"series": "On fluorides and fluorinated surfaces, a metal atom takes 1 DME", "what_changes": "the surface", "here": "fluorinated monoclinic ZrO₂(-111), with 18.0 F per nm²"}, {"series": "On fluorinated monoclinic ZrO₂(-111), with 18.0 F per nm², one Zr atom takes 1 of a neutral base", "what_changes": "the ligand", "here": "DME"}], "method": {"slab": "The slab was cut from the bulk crystal, with 3 trilayers, of which the lowest is held. Some of the top layer's O were each exchanged for two F, at places that were sought with the learned potential PET-MAD and ranked in r²SCAN+rVV10. That layer is an oxyfluoride, with about a quarter of the F below the surface. Its back has the same ending, which is held too. For this record DFT relaxed all but the 48 held atoms of the slab's 132 (Zr₃₆O₄₈F₄₈), in a periodic cell of 11.97 by 12.18 Å at 114° (1.33 nm²) that is 30 Å high.", "dft": "Plane-wave PAW DFT in our DFT code, with a cutoff of 570 eV (around which the plane waves fade out), the Γ point alone, Gaussian smearing of 0.02 eV and a dipole correction. Each gas is one molecule in a box, at the same cutoff. Structures were converged on r²SCAN+rVV10's own forces, to 0.03 eV/Å unless a doubt says otherwise, by our optimiser, in which a learned potential only chooses the next point. Each energy is then a single point with a search for lower electronic states, magnetic ones included. The values in HSE06-D3(BJ), rev-vdW-DF2, RPBE and ωB97M-V are such single points on r²SCAN+rVV10's structures, and not those methods' own minima or saddles. RPBE has no dispersion term, so can put a state that dispersion binds, as it does a large adsorbed molecule, far too high.", "search": "Each changed surface was searched with the potential PET-MAD-S 1.6, learned from r²SCAN without spin, with D3(BJ) added, in 624 to 768 relaxations from random starts, short hot dynamics, ligands placed anew and hops of anions. Only forms in which every ligand is whole and bonded to the reacting atom, and no other metal atom has moved by over 1.6 Å, were counted. Those counts include a deeper search, from new starts and with more moves of anions, for the starting surface, the surface with 1 DME on its Zr atom and the surface without its Zr atom and 4 F. The prepared surface stays the start unless DFT puts another form over 0.1 eV lower. A further search began from a form of the state before that DFT had relaxed. The vacancy was also searched without the limit on moves, which found nothing over 0.1 eV below the given form. More starts were then made from these states' forms and their relatives' (with other ligands, or more or fewer, on this slab or a like one), and most were first relaxed and ranked with a second learned potential. Such a start led DFT to the given form of [the starting surface] and [the surface without its Zr atom and 4 F]. This record's counts and times leave out that ranking, and the starts that weren't kept. Molecules' shapes and spins were searched with the learned potential OrbMol-v2. DFT relaxed the lowest one or few of each, and its own lowest is given. A lower form may exist."}, "known_errors": ["This sort of step hasn't been checked against measurements on surfaces.", "A search with twice the effort and another seed led DFT to a form of one of the changed surfaces over 0.1 eV lower in 11 of 46 repeated cases (by up to 1.33 eV). Those repeats were made without any deeper search. On halides, slabs with 1.5 to 2.1 times the atoms changed 12 cases' energies by 0.076 eV on average (2.1% of their mean size), and by at most 0.22. VASP, on the same structures and where it found the same total moments, changed 26 cases' energies by 0.035 eV on average (1.3% of their mean size), and by at most 0.18. A finer k-mesh changed 24 cases' energies by 0.007 eV on average (0.2% of their mean size), and by at most 0.08.", "With two or more ligands on the atom, one search alone can miss a far lower form. ", "Molecules and crystals passed our check of the changes between like cases, against measured or tabulated enthalpies, which include the vibrations that these energies lack. r²SCAN+rVV10's mean errors, with their shares of the enthalpies' mean size, were 0.17 eV (5%) for 19 sublimations of halides, 0.10 eV (9%) for 13 gaseous dimers and adducts, 0.31 eV (33%) for 9 gas reactions that each exchange two to four F for Cl (half of it from InF₃ alone) and 0.33 eV (35%) for 4 reactions that form gaseous acetylacetonates. In the first two groups its values mostly lie above the enthalpies. On r²SCAN+rVV10's structures the four shares were 4, 8, 50 and 52% in HSE06-D3(BJ); 11, 10, 39 and 46% in rev-vdW-DF2; 43, 42, 41 and 53% in RPBE; 4, 5, 35 and 24% in ωB97M-V.", "Energies are electronic ones, extrapolated to no smearing, with no zero-point, thermal or entropy terms and no spin–orbit coupling. They hold for this slab and coverage, and the slab's size wasn't varied for this case.", "These are differences between minima. No barrier was calculated, nor any decomposition of the ligands, and each gas is the one written molecule, though some would condense or form larger ones."], "doubts": ["Some of these results are doubtful; see the notes after them."], "values": [{"quantity": "energy to take up the last ligand", "definition": "[the starting surface] + DME → [the surface with 1 DME on its Zr atom]", "eV": {"r²SCAN+rVV10": -2.24, "HSE06-D3(BJ)": -1.99, "rev-vdW-DF2": -1.72, "RPBE": 0.5, "ωB97M-V": -2.4}, "agreement": "The 4 methods with dispersion agree on the sign, and span 0.68 eV, or 30% of r²SCAN+rVV10's value. RPBE, without dispersion, has the opposite sign to r²SCAN+rVV10."}, {"quantity": "energy for the atom to leave with its ligands", "definition": "[the surface with 1 DME on its Zr atom] → [the surface without its Zr atom and 4 F] + ZrF₄(DME)", "eV": {"r²SCAN+rVV10": 3.46, "HSE06-D3(BJ)": 3.26, "rev-vdW-DF2": 2.64, "RPBE": -0.06, "ωB97M-V": 3.67}, "agreement": "The 4 methods with dispersion agree on the sign, and span 1.03 eV, or 30% of r²SCAN+rVV10's value. RPBE, without dispersion, has the opposite sign to r²SCAN+rVV10."}, {"quantity": "energy for the atom to leave as its plain halide", "definition": "[the starting surface] → [the surface without its Zr atom and 4 F] + ZrF₄", "eV": {"r²SCAN+rVV10": 2.66, "HSE06-D3(BJ)": 2.46, "rev-vdW-DF2": 2.09, "RPBE": 0.89, "ωB97M-V": 2.71}, "agreement": "The 4 methods with dispersion agree on the sign, and span 0.62 eV, or 23% of r²SCAN+rVV10's value. RPBE, without dispersion, has the same sign as r²SCAN+rVV10."}, {"quantity": "energy of the whole removal from this site", "definition": "[the starting surface] + DME → [the surface without its Zr atom and 4 F] + ZrF₄(DME)", "eV": {"r²SCAN+rVV10": 1.22, "HSE06-D3(BJ)": 1.27, "rev-vdW-DF2": 0.91, "RPBE": 0.44, "ωB97M-V": 1.26}, "agreement": "The 4 methods with dispersion agree on the sign, and span 0.36 eV, or 30% of r²SCAN+rVV10's value. RPBE, without dispersion, has the same sign as r²SCAN+rVV10."}], "notes": ["With 1 DME, 1 of the surface's own O has changed site. That state's energy includes this, on which the methods can differ much.", "With 1 DME, the Zr atom has moved 6.4 Å from its place in the rebuilt surface."], "states": {"about": "All of these are r²SCAN+rVV10's, unless a key names another method. An atom's number is its place in the cell, and a bonded neighbour is any atom within about 1.3 times the sum of the covalent radii. A slab's gap and edges are those of the whole thin slab at its k-points, surface states and underside included, so they aren't the material's own. Where a molecule has no bound empty level, its LUMO is a state of its box. The dipole is the whole cell's, and is positive where its positive end is on top. Numbers differ from state to state. Positions are those of the reacting atom, its ligands and their bonded neighbours, or of the atoms around a vacancy, with the vacuum along +z.", "each": [{"state": "the starting surface", "formula": "Zr₃₆O₄₈F₄₈", "other_starts_relaxed_by_dft_lie_higher_by_eV": [0.19, 0.33, 0.33, 0.37, 0.37, 0.43, 0.43, 0.85], "bonded_neighbours_Å": {"Zr112": "F128 1.89, F131 1.89, F95 1.90, F124 2.22, F130 2.22, F127 2.24"}, "bonds_that_tie_it_to_the_surface_Å": {"Zr112": [2.22, 2.22, 2.24]}, "bader_charges_e": {"Zr112": 2.82}, "gap_eV": {"r²SCAN+rVV10": 4.6, "HSE06-D3(BJ)": 5.74}, "band_edges_from_the_vacuum_eV": {"r²SCAN+rVV10": {"highest_filled": -9.79, "lowest_empty": -5.18}, "HSE06-D3(BJ)": {"highest_filled": -10.65, "lowest_empty": -4.91}}, "dipole_e_Å": -0.2, "positions_Å": "F95 0.27 -3.77 18.82; Zr112 -0.48 -2.16 18.16; F124 -1.20 -0.70 16.65; F127 0.88 -2.41 16.40; F128 -1.99 -1.82 19.26; F130 -1.85 -3.40 16.92; F131 0.73 -0.84 18.77"}, {"state": "the surface with 1 DME on its Zr atom", "formula": "Zr₃₆C₄H₁₀O₅₀F₄₈", "other_starts_relaxed_by_dft_lie_higher_by_eV": [0.1, 0.17, 0.2, 0.2, 1.34, 1.45, 1.56, 1.59], "bonded_neighbours_Å": {"Zr112": "F94 1.90, F117 2.05, F128 2.10, F95 2.10, F101 2.11, O133 2.30, O137 2.31"}, "bonds_that_tie_it_to_the_surface_Å": {"Zr112": [2.05, 2.1, 2.1, 2.11]}, "ligands'_bonds_to_metal_atoms_Å": ["DME: O133–Zr112 2.30, O137–Zr112 2.31"], "rise_from_its_starting_place_Å": -0.59, "bader_charges_e": {"Zr112": 2.83, "O133": -1.14, "O137": -1.15, "sum over the ligands": 0.21}, "gap_eV": {"r²SCAN+rVV10": 4.48, "HSE06-D3(BJ)": 5.67}, "band_edges_from_the_vacuum_eV": {"r²SCAN+rVV10": {"highest_filled": -7.57, "lowest_empty": -3.09}, "HSE06-D3(BJ)": {"highest_filled": -8.47, "lowest_empty": -2.8}}, "dipole_e_Å": 1.32, "positions_Å": "F94 -5.98 2.39 19.27; F95 -4.37 2.99 16.44; F101 -4.33 0.60 16.23; Zr112 -5.56 1.67 17.57; F117 -7.15 0.47 17.07; F128 -6.86 3.11 16.78; O133 -5.20 -0.29 18.71; C134 -6.13 -1.39 18.90; C135 -3.82 -0.73 18.74; C136 -3.00 0.44 19.20; O137 -3.44 1.61 18.48; C138 -2.45 2.66 18.52; H139 -7.13 -0.98 18.88; H140 -5.92 -1.84 19.87; H141 -6.01 -2.12 18.10; H142 -3.73 -1.55 19.45; H143 -3.53 -1.07 17.75; H144 -1.95 0.26 18.97; H145 -3.14 0.63 20.27; H146 -2.91 3.56 18.12; H147 -2.15 2.82 19.55; H148 -1.60 2.37 17.90"}, {"state": "DME", "formula": "C₄H₁₀O₂", "bader_charges_e": {"O5": -1.12}}, {"state": "the surface without its Zr atom and 4 F", "formula": "Zr₃₅O₄₈F₄₄", "other_starts_relaxed_by_dft_lie_higher_by_eV": [0.06, 0.09, 0.1, 0.12, 0.15, 1.17, 1.21, 1.3, 1.33, 1.37], "bonded_neighbours_Å": {"F123": "Zr105 1.89", "F126": "Zr111 1.89", "F121": "Zr102 1.89", "Zr105": "F123 1.89, F99 2.23, O92 2.12, O109 2.15, O89 2.19, O86 2.23, O79 2.25", "F124": "Zr106 1.90", "Zr112": "F127 1.88, F117 2.12, F100 2.24, F114 2.41, O85 2.06, O109 2.15, O89 2.16", "Zr106": "F124 1.90, F119 2.19, O88 2.11, O108 2.13, O85 2.16, O91 2.25, O80 2.30"}, "gap_eV": {"r²SCAN+rVV10": 4.55, "HSE06-D3(BJ)": 5.69}, "dipole_e_Å": 0.01, "positions_Å": "Zr105 8.45 9.46 14.56; Zr106 14.61 13.20 14.60; Zr112 11.37 10.92 15.24; F121 5.50 10.90 16.69; F123 8.24 9.57 16.44; F124 14.81 12.93 16.47; F126 4.81 7.33 17.01"}, {"state": "ZrF₄(DME)", "formula": "ZrC₄H₁₀O₂F₄", "bonded_neighbours_Å": {"Zr1": "F3 1.92, F2 1.92, F5 1.95, F4 1.95, O10 2.39, O6 2.39"}, "bader_charges_e": {"Zr1": 2.78, "F2": -0.71, "F3": -0.71, "F4": -0.74, "F5": -0.74, "O6": -1.13, "O10": -1.13}, "homo_lumo_gap_eV": {"r²SCAN+rVV10": 6.68, "HSE06-D3(BJ)": 7.97}, "positions_Å": "Zr1 9.26 8.72 9.95; F2 9.52 9.55 11.66; F3 10.18 7.03 9.89; F4 10.51 9.80 8.91; F5 7.44 8.05 10.20; O6 7.98 10.61 9.25; C7 8.46 11.87 9.73; C8 7.80 10.61 7.83; C9 7.38 9.23 7.42; O10 8.45 8.33 7.74; C11 8.10 6.96 7.45; H12 8.56 11.78 10.80; H13 9.43 12.09 9.28; H14 7.74 12.65 9.47; H15 8.75 10.88 7.35; H16 7.03 11.33 7.56; H17 6.48 8.92 7.96; H18 7.19 9.19 6.34; H19 7.24 6.67 8.05; H20 8.97 6.36 7.72; H21 7.89 6.86 6.38"}, {"state": "ZrF₄", "formula": "ZrF₄", "bonded_neighbours_Å": {"Zr1": "F5 1.90, F3 1.90, F2 1.90, F4 1.90"}, "bader_charges_e": {"Zr1": 2.75, "F5": -0.69}}]}, "notes_on_the_results": {"doubts": ["In the surface with 1 DME on its Zr atom, 4 atoms that lay over 6 Å from the site have moved by over 0.9 Å, so its energy includes a wider rearrangement, and may depend on the cell."]}, "run_times": ["r²SCAN+rVV10 relaxation in our DFT code, with the learned potential PET-MAD choosing the steps, 39 runs (127 to 148 atoms): 41 to 286 s each on 16 vCPUs (AMD EPYC, AMD EPYC 9755, Intel Xeon).", "r²SCAN+rVV10 single point in our DFT code, with a search for lower electronic states, 39 runs (127 to 148 atoms): 79 to 388 s each on 16 vCPUs (AMD EPYC, AMD EPYC 9755, Intel Xeon).", "search for low forms with the learned potential PET-MAD and D3(BJ), 9 runs (127 to 148 atoms): 1,412 to 5,855 s each on 16 vCPUs (AMD EPYC, Intel Xeon).", "search for low forms with the learned potential PET-MAD and D3(BJ), 2 runs (132 atoms): 2,909 to 4,368 s each on 32 vCPUs (AMD EPYC, Intel Xeon).", "rev-vdW-DF2 single point in our DFT code, with a search for lower electronic states, 4 runs (127 to 148 atoms): 75 to 159 s each on 16 vCPUs (AMD EPYC, AMD EPYC 9755).", "RPBE single point in our DFT code, with a search for lower electronic states, 4 runs (127 to 148 atoms): 66 to 87 s each on 16 vCPUs (AMD EPYC 9755, Intel Xeon).", "HSE06-D3(BJ) single point in our DFT code, with a search for lower electronic states, 3 runs (127 to 132 atoms): 18 to 19 s each on one H100.", "ωB97M-V single point in our DFT code, with a search for lower electronic states, 3 runs (127 to 132 atoms): 46 to 52 s each on one H100.", "HSE06-D3(BJ) single point in our DFT code, with a search for lower electronic states (148 atoms): 751 s on 16 vCPUs (Intel Xeon).", "ωB97M-V single point in our DFT code, with a search for lower electronic states (148 atoms): 2,323 s on 16 vCPUs (Intel Xeon).", "search for a molecule's low forms with the learned potential OrbMol-v2, 3 runs (5 to 21 atoms): 13 to 53 s each on 8 vCPUs (AMD EPYC, Intel Xeon).", "r²SCAN+rVV10 relaxation of a molecule in our DFT code, with the learned potential OrbMol-v2 choosing the steps, 3 runs (5 to 21 atoms): 17 to 43 s each on 16 vCPUs (AMD EPYC).", "r²SCAN+rVV10 single point of a molecule in our DFT code, with a search for lower electronic states, 2 runs (5 to 16 atoms): 44 to 47 s each on 8 vCPUs (AMD EPYC).", "rev-vdW-DF2 single point of a molecule in our DFT code, with a search for lower electronic states, 2 runs (5 to 16 atoms): 20 to 30 s each on 8 vCPUs (AMD EPYC).", "RPBE single point of a molecule in our DFT code, with a search for lower electronic states, 2 runs (5 to 16 atoms): 12 to 15 s each on 8 vCPUs (AMD EPYC).", "HSE06-D3(BJ) single point of a molecule in our DFT code, with a search for lower electronic states, 2 runs (5 to 16 atoms): 12 to 13 s each on one H200.", "ωB97M-V single point of a molecule in our DFT code, with a search for lower electronic states, 2 runs (5 to 16 atoms): 14 to 20 s each on one H200.", "r²SCAN+rVV10 single point of a molecule in our DFT code, with a search for lower electronic states (21 atoms): 162 s on 16 vCPUs (Intel Xeon).", "rev-vdW-DF2 single point of a molecule in our DFT code, with a search for lower electronic states (21 atoms): 51 s on 16 vCPUs (AMD EPYC 9755).", "RPBE single point of a molecule in our DFT code, with a search for lower electronic states (21 atoms): 29 s on 16 vCPUs (AMD EPYC 9755).", "HSE06-D3(BJ) single point of a molecule in our DFT code, with a search for lower electronic states (21 atoms): 12 s on one H100.", "ωB97M-V single point of a molecule in our DFT code, with a search for lower electronic states (21 atoms): 32 s on one H100."]}